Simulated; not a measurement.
{"formula": "Na3Tl3HgBr8", "space_group": "R-3m", "property": "band gap", "method": {"name": "HSE06, without phonons or spin–orbit coupling, but for the values that name the coupling", "program": "dft", "known_error": "In our tests on 150 semiconductors to which it gave 1 to 4 eV, HSE06 missed the measured gap by 0.3 eV on average, and was up to about 1 eV too narrow in ionic ones."}, "notes": ["The change that spin–orbit coupling makes to the gap is from HSE06 made self-consistent with it.", "In our tests on five halides of Tl or Pb, HSE06's gap with the coupling was 0.4 to 1.0 eV narrower than the measured one.", "Coordinates of k are in the reciprocal axes of the conventional cell."], "values": {"band_gap_eV": 2.69, "gap_type": "indirect", "valence_top_at": "zone-boundary point k = (0, 0, 1.5)", "conduction_bottom_at": "Γ", "least_direct_gap_eV": 2.93, "least_direct_gap_at": "zone-boundary point k = (0, 0, 1.5)", "band_gap_with_spin_orbit_eV": 2.66, "least_direct_gap_with_spin_orbit_eV": 2.89}, "structure": {"cell": {"a": 8.478, "c": 23.019}, "sites": [["Na", "9d", 0.5, 0, 0.5], ["Tl", "9e", 0.5, 0, 0], ["Hg", "3b", 0, 0, 0.5], ["Br", "6c", 0, 0, 0.238], ["Br", "18h", 0.1609, 0.8391, 0.5692]], "relaxed_in": "r²SCAN+rVV10", "starting_structure": "a calculated one from the Alexandria database"}, "ground_state": {"method": "r²SCAN+rVV10", "program": "dft", "energy_above_hull_meV_per_atom": 47, "band_gap_eV": 2.07, "band_gap_with_spin_orbit_eV": 2.05, "magnetic_order": "none"}, "run_times": {"this_property": ["HSE06 single point with band energies (15 atoms, 25 k-points, bands at 3 k-points): 24 s on 16 vCPUs (Intel Xeon).", "HSE06 single point (15 atoms, 2×2×2 k-mesh): 12 s on 16 vCPUs (Intel Xeon).", "HSE06+SOC single point (15 atoms, 2×2×2 k-mesh): 47 s on 16 vCPUs (Intel Xeon).", "Together these used 22 vCPU-minutes."]}}